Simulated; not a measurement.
{"formula": "C18H34N4NiO14", "space_group": "P-1", "property": "effective masses", "method": {"name": "r²SCAN+rVV10 without spin–orbit coupling or phonons, as the bare bands' conductivity masses, averaged over each edge's carriers at 300 K", "program": "The DFT code and BoltzTraP2 26.3.1"}, "notes": ["A carrier's mass is the harmonic mean over directions.", "The distance to the next band is the least at one k-point, among the states within 0.1 eV of the edge.", "A density-of-states mass is that of one band with both spins which would hold as many carriers.", "The moments are held in their order, which a real crystal may have lost at 300 K. Another order, even of nearly the same energy, can halve or double a heavy mass.", "Values are capped at 50 mₑ. A heavier mass is only rough, and the interpolation's noise can make it far too light.", "Coordinates of k are in the reciprocal axes of the conventional cell.", "The remaining notes are on the crystal's structure and ground state.", "Without a U, the gap in r²SCAN+rVV10 of a compound with moments on an open d shell can be several times too narrow.", "r²SCAN+rVV10 can choose the wrong magnetic order, or give one to a crystal that really has none."], "caution": "Some of these results are doubtful; see the notes after them.", "values": {"electron_mass_mₑ": 10, "electron_masses_by_direction_mₑ": {"along b": 3.6, "at 9° from the normal to the bc plane": "over 50", "at 5° from the normal to the ab plane": "over 50"}, "electron_density_of_states_mass_mₑ": 9.8, "effective_density_of_conduction_states_at_300_K_per_cm3": 7.7e+20, "conduction_bottom_at": "zone-boundary point k = (0.5, −0.5, 0)", "distance_to_the_next_conduction_band_of_its_spin_eV": 0.17, "distance_to_the_conduction_bottom_of_the_other_spin_eV": 0.0, "hole_mass_mₑ": "over 50", "hole_masses_by_direction_mₑ": {"along [110]": "over 50", "at 13° from [1−10]": "over 50", "normal to the ab plane": "over 50"}, "hole_density_of_states_mass_mₑ": 13, "effective_density_of_valence_states_at_300_K_per_cm3": 1.2e+21, "valence_top_at": "zone-boundary point k = (0.5, −0.5, 0.5)", "distance_to_the_next_valence_band_of_its_spin_eV": 0.04, "distance_to_the_valence_top_of_the_other_spin_eV": 0.06}, "structure": {"cell": {"a": 7.137, "b": 8.861, "c": 10.448, "alpha": 94.79, "beta": 91.78, "gamma": 111.32}, "sites": [["N", "2i", 0.1824, 0.9502, 0.3724], ["N", "2i", 0.2599, 0.1882, 0.5077], ["H", "2i", 0.0716, 0.6766, 0.9105], ["H", "2i", 0.1068, 0.7389, 0.2512], ["H", "2i", 0.1455, 0.4995, 0.1297], ["H", "2i", 0.1563, 0.0113, 0.2977], ["H", "2i", 0.172, 0.5802, 0.424], ["H", "2i", 0.1657, 0.5863, 0.6854], ["H", "2i", 0.2441, 0.2485, 0.4306], ["H", "2i", 0.3108, 0.9023, 0.0162], ["H", "2i", 0.3236, 0.2533, 0.594], ["H", "2i", 0.3159, 0.0136, 0.6882], ["H", "2i", 0.3295, 0.7735, 0.7685], ["H", "2i", 0.3775, 0.0771, 0.9661], ["H", "2i", 0.3632, 0.6542, -0.0001], ["H", "2i", 0.381, 0.4035, 0.7932], ["H", "2i", 0.4217, 0.6624, 0.6547], ["H", "2i", 0.4537, 0.7238, 0.14], ["H", "2i", 0.4218, 0.5433, 0.2825], ["Ni", "1a", 0, 0, 0], ["C", "2i", 0.0931, 0.3706, 0.0963], ["C", "2i", 0.1553, 0.2806, 0.1972], ["C", "2i", 0.1563, 0.7908, 0.3494], ["C", "2i", 0.1598, 0.3453, 0.9625], ["C", "2i", 0.1902, 0.7067, 0.4451], ["C", "2i", 0.2399, 0.033, 0.4914], ["C", "2i", 0.2515, 0.7874, 0.5709], ["C", "2i", 0.2734, 0.9482, 0.5929], ["C", "2i", 0.294, 0.6984, 0.6764], ["O", "2i", 0.1055, 0.2025, 0.9072], ["O", "2i", 0.1252, 0.1311, 0.1724], ["O", "2i", 0.2317, 0.3606, 0.3033], ["O", "2i", 0.2642, 0.4693, 0.9101], ["O", "2i", 0.2662, 0.9707, 0.9635], ["O", "2i", 0.4108, 0.756, 0.059], ["O", "2i", 0.4652, 0.3605, 0.7384]], "relaxed_in": "r²SCAN+rVV10", "starting_structure": "a measured one from the Crystallography Open Database"}, "ground_state": {"method": "r²SCAN+rVV10", "program": "dft", "energy_above_hull_meV_per_atom": 92, "magnetic_order": "ferromagnetic", "kind_of_order_is_decided_in_this_method": false}, "notes_on_the_results": {"notes": ["Electrons, whose edge lies at the zone-boundary point k = (0.5, −0.5, 0): 3.56 mₑ along b, 96 at 9° from the normal to the bc plane and 180 at 5° from the normal to the ab plane, with a harmonic mean of 10.1. Their density-of-states mass, that of one band with both spins which would hold as many carriers as all their valleys do, is 9.78 mₑ. At the edge's own wavevector, the next band of its spin lies 0.40 eV higher. Among the states within 0.1 eV of the edge, that vertical distance falls to about 0.17 eV. The other spin's edge lies at about the same level.", "The valence band comes within 0.02 eV of its top at the zone-boundary point k = (0.5, −0.5, 0) too.", "Holes, whose edge lies at the zone-boundary point k = (0.5, −0.5, 0.5): 50.0 mₑ along [110], 1200 at 13° from [1−10] and 10000 normal to the ab plane, with a harmonic mean of 140. Their band comes within 0.02 eV of that edge at the zone-boundary point k = (0.5, −0.5, 0), where the gap counts as direct. Their density-of-states mass, that of one band with both spins which would hold as many carriers as all their valleys do, is 12.9 mₑ. At the edge's own wavevector, the next band of its spin lies 0.27 eV lower. Among the states within 0.1 eV of the edge, that vertical distance falls to about 0.04 eV. The other spin's edge lies about 0.06 eV lower.", "The remaining notes are on the crystal's structure and ground state.", "Its volume ends 6% smaller than in the measured structure from which it began. The calculation leaves out thermal and zero-point expansion.", "The magnetic order is undecided, since the lowest states are too close to rank with confidence. The spins lie 7.1 Å or more apart and hardly couple, so they would be paramagnetic at all but the lowest temperatures."], "on_the_method": {"known_error": "We have no test on magnets or on crystals of molecules or on bands as narrow as its electrons' and holes', whose masses depend strongly on the functional, and whose real carriers often hop as small polarons."}}, "run_times": {"this_property": ["r²SCAN+rVV10 single point with band energies, 4 runs (71 atoms, 90 k-points, spin-polarised): from 95 s (bands at 50 k-points) to 4.9 min (bands at 299 k-points) on 16 vCPUs (Intel Xeon), summing to 14 min.", "BoltzTraP2, band interpolation and Boltzmann transport (71 atoms, 11 bands, 313 irreducible k-points): 4 s on 4 vCPUs (AMD EPYC).", "Together these used 3.7 vCPU-hours."]}}